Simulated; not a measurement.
{"formula": "Tl2Np3SnS8", "space_group": "R3m", "property": "refractive index and optical absorption", "method": {"name": "r²SCAN+rVV10 by independent particles, moved to HSE06's gap, without excitons, local fields, phonons or spin–orbit coupling", "program": "dft", "known_error": "We have no test on magnets, and in our tests on 54 other crystals with direct gaps over 1.2 eV, it missed the refractive index measured below the gap by 3% on average."}, "notes": ["Spin–orbit coupling, which is left out, splits a partly filled f shell, and may change the gap and this spectrum markedly.", "The onsets share the error of HSE06's gap. We have no test on such magnets, and in our tests on four magnetic dioxides of actinides HSE06 missed the measured gap by 0.3 eV on average.", "The remaining notes are on the crystal's structure and ground state.", "A partly filled 5f shell has several states in r²SCAN, and a calculation can end in one that is up to 0.1 eV per atom above the lowest, with another gap and another ranking of the magnetic orders.", "The ground state's moments on neptunium are the spins alone, without the orbital moments that spin–orbit coupling brings. The real moments on neptunium, and their order, may be quite different, or they may vanish.", "r²SCAN puts the filled 5f levels of neptunium too high and the empty ones too low, so the real gap may be much wider than r²SCAN's.", "r²SCAN+rVV10 can choose the wrong magnetic order, or give one to a crystal that really has none."], "caution": "Some of these results are doubtful; see the notes after them.", "structure": {"cell": {"a": 8.013, "c": 23.041}, "sites": [["Tl", "3a", 0, 0, 0], ["Tl", "3a", 0, 0, 0.3635], ["Np", "9b", 0.1651, 0.8349, 0.2036], ["Sn", "3a", 0, 0, 0.7574], ["S", "3a", 0, 0, 0.1408], ["S", "3a", 0, 0, 0.5968], ["S", "9b", 0.1623, 0.8377, 0.4721], ["S", "9b", 0.1793, 0.8207, 0.9328]], "relaxed_in": "r²SCAN+rVV10", "starting_structure": "a calculated one from the Alexandria database"}, "values": {"refractive_index_at_long_wavelengths": 2.53, "electronic_permittivity": 6.41, "refractive_index_at_589_nm": 2.93, "refractive_index_at_589_nm_by_polarisation": {"across c": 2.98, "along c": 2.82}, "birefringence_at_long_wavelengths": 0.075, "birefringence_at_589_nm": 0.228, "abbe_number": null, "onset_of_direct_absorption_at_1_per_μm_eV": 1.85, "onset_above_band_gap_eV": 0.15, "onset_of_direct_absorption_at_10_per_μm_eV": 2.41, "direct_absorption_at_589_nm_per_μm": 5.1, "efficiency_of_an_ideal_solar_cell_0.5_μm_thick_by_direct_absorption_percent": 24.4}, "ground_state": {"method": "r²SCAN+rVV10", "program": "dft", "energy_above_hull_meV_per_atom": 149, "magnetic_order": "antiferromagnetic"}, "notes_on_the_results": {"notes": ["Every transition is moved up by 0.96 eV, which makes the least direct gap 1.70 eV, as in HSE06. That is also its band gap.", "The transition across r²SCAN+rVV10's least direct gap is forbidden or nearly so: its Kane energy 2|p|²/m is under 0.01 eV. No transition at that point up to 3.0 eV higher has a mean Kane energy of 1 eV.", "Some polarisation reaches 1 per μm at 1.80 eV, and at 1.97 eV all of them do, a spread of 0.17 eV. By axis, it is first reached at 1.88 eV across c and 1.81 eV along c.", "Up to 9 eV, the mean ε₂, smoothed by 0.1 eV, has peaks of 3.1 at 2.6 eV and 8.2 at 6.1 eV.", "Light of 589 nm lies above the direct gap, so the index there is the real part of a complex one, which we haven't tested and which can change fast with the wavelength. The mean index doesn't rise from 656 nm to 486, where it is 2.88 and 2.82, so it has no Abbe number.", "Sunlight (AM1.5G) offers 22.5 mA/cm² above the band gap of 1.70 eV, of which a film 500 nm thick on a mirror, with no reflection at its front, absorbs 19.0. With only the radiative loss of a perfect absorber with that gap, a film's efficiency would be 24.4%. That is as uncertain as the absorption near the edge.", "The shift exceeds the gap that it corrects, so the strength of the absorption near the edge is uncertain. Where that absorption is strong, the index is uncertain too, even at long wavelengths. In a magnet one shift for all transitions is crude, and those within an ion's own shell, which colour many such crystals, are missing. Its magnetic order, with its orbitals, has less symmetry than the given structure, and so adds to any difference between polarisations. Domains, or warmth, would average that part out. With Tl and Np, spin–orbit coupling could lower the edge by anything from almost nothing to about 1.2 eV, and no value from this spectrum is corrected for that. If p, d or f levels of Tl and Np form a band edge, spin–orbit coupling mixes them, which can brighten a weak or forbidden transition, though not one that parity forbids, and can shrink the spread between polarisations. r²SCAN+rVV10 misplaces the f levels of Np, so the transitions from or to them are unreliable.", "The order of its spins splits polarisations that the given structure makes alike, so the spread of the onsets is unsure, and the birefringence may owe something to that order.", "The remaining notes are on the crystal's structure and ground state.", "In its magnetic order, a distortion shifts atoms by up to 0.01 Å, which is averaged out in the structure that is given.", "The ground state's band edges weren't searched for again with spin–orbit coupling, so its gap with that may be too wide."]}, "run_times": {"this_property": ["HSE06 single point with band energies, with its SCF unconverged, 2 runs (28 atoms, 15 k-points, bands at 6 k-points, spin-polarised): 2.6 to 5.1 min each on 32 vCPUs (Intel Xeon).", "PBEsol+U single point, 2 runs (28 atoms, 4 k-points, spin-polarised): 58 s to 7.7 min each on 4 vCPUs (Intel Xeon).", "PBEsol+U search for the lowest filling of the orbitals (28 atoms, 4 k-points, spin-polarised, light settings): 11 min on 4 vCPUs (Intel Xeon).", "HSE06 single point with band energies (28 atoms, 15 k-points, bands at 6 k-points, spin-polarised): 24 min on 32 vCPUs (Intel Xeon).", "r²SCAN+rVV10 single point with independent-particle optics, with its SCF unconverged, 4 runs (28 atoms, 64 k-points, spin-polarised): from 24 min (1 k-point for the optics, 117 empty bands) to 91 min (221 empty bands) on 16 vCPUs (Intel Xeon), summing to 3.0 h.", "r²SCAN+rVV10 single point with independent-particle optics, 2 runs (28 atoms, 64 k-points, spin-polarised): 45 min (1 k-point for the optics, 117 empty bands) and 60 min (221 empty bands, k·p interpolation between the k-points) on 32 vCPUs (Intel Xeon).", "Together these used 123 vCPU-hours."]}}